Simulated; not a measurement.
{"formula": "AsF5", "space_group": "P6_3/mmc", "property": "orbital make-up of the electronic states", "method": {"name": "r²SCAN+rVV10, with Löwdin's projections of the states", "program": "our DFT code", "known_error": "In our tests on 61 crystals, our DFT code and VASP agreed within 0.05 eV on a centre and 1 point on a share nine times in ten, but another choice of orbitals often changes a share by 10 to 60% of itself, and typically moves a centre by 0.1 eV, or by 0.3 for an early metal's d and 0.7 for a metal's p."}, "notes": ["Our DFT code projects the states on free atoms' orbitals, made orthogonal by Löwdin's method, and our own script averages over energy, so counts and shares are approximate.", "A shell's centre is the mean energy of the middle 80% of its filled states, over all its element's atoms, and its marks are the means around their 10% and 90% points. Its count includes its share of the bonds, so a formally empty shell has one too.", "What a shell has below the lowest energy that is counted, as in the 2s bands of N, O and F, is left out, so its count can be short.", "Energies are from the valence-band top, and states are counted down to −12 eV, or −17 for As 4s. A shell may have gaps between its marks, so its centre is a mean and needn't be a level. Weight in a distant band can pull a mark far out, and the centre too.", "The shares of the highest filled and the lowest empty state are means over any states that are degenerate with them. Those within 0.3 eV can differ, since a flatter band nearby can outweigh that state.", "The rest of the states lies in shells that aren't named, such as most elements' outer s, or in no orbital, as between the atoms.", "The remaining notes are on the crystal's structure and ground state.", "In a crystal of molecules, the gap in r²SCAN+rVV10 was typically 35 to 45% narrower than by G₀W₀ in our tests."], "caution": "The crystal's structure or ground state is in some doubt; see the notes after the results.", "structure": {"cell": {"a": 5.571, "c": 6.125}, "sites": [["As", "2c", "1/3", "2/3", 0.25], ["F", "4f", "1/3", "2/3", 0.5307], ["F", "6h", 0.1597, 0.3194, 0.25]], "relaxed_in": "r²SCAN+rVV10", "starting_structure": "a measured one from the Crystallography Open Database"}, "values": {"filled_shells": {"As 4s": {"electrons_per_atom": 0.6, "centre_eV": -8.07, "lower_mark_eV": -8.2, "upper_mark_eV": -8.0}, "As 4p": {"electrons_per_atom": 0.9, "centre_eV": -4.26, "lower_mark_eV": -4.6, "upper_mark_eV": -3.1}, "F 2p": {"electrons_per_atom": 5.5, "centre_eV": -1.74, "lower_mark_eV": -4.7, "upper_mark_eV": -0.2}}, "shares_within_0.3_eV_of_the_valence_band_top_percent": {"F 2p": 100}, "shares_within_0.3_eV_of_the_conduction_band_bottom_percent": {"As 4s": 52, "F 2p": 38, "As 4p": 1, "the rest": 9}, "shares_of_the_highest_filled_state_percent": {"F 2p": 100}, "shares_of_the_lowest_empty_state_percent": {"As 4s": 53, "F 2p": 37, "the rest": 10}}, "ground_state": {"method": "r²SCAN+rVV10", "program": "our DFT code", "energy_above_hull_meV_per_atom": 0, "magnetic_order": "none"}, "notes_on_the_results": {"notes": ["The remaining notes are on the crystal's structure and ground state.", "Its volume ends 11% smaller than in the measured structure from which it began. The calculation leaves out thermal and zero-point expansion.", "Only estimates put some other structures of this formula higher, so one may still be lower. They rest partly on a stored DFT result in our DFT code's r²SCAN+rVV10, and partly on a structure that a learned potential relaxed, and DFT didn't."]}, "run_times": {"this_property": ["Our DFT code, r²SCAN+rVV10 single point with density of states (12 atoms, 100 k-points, 1,296-point k-mesh for the density of states): 12 s on 16 vCPUs (Intel Xeon)."]}}